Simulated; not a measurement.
{"formula": "WO3", "space_group": "P6_3cm", "property": "electric field gradients and quadrupole couplings", "method": {"name": "r²SCAN", "program": "dft", "known_error": "In our tests on 74 crystals, 83 quadrupole couplings of various elements lay typically 10% from the measured ones, and within 25% four times in five, though small ones can be far off."}, "notes": ["The gradients are for atoms at rest. Vzz is the tensor's principal value of largest size. A coupling is the size of eQVzz/h, for the isotope's tabulated quadrupole moment Q (Stone, IAEA, INDC(NDS)-0833, 2021). A site's number counts its element's sites in the structure's order.", "Spin–orbit coupling is left out, which can move the gradients at and beside W. In our tests it moved some heavy elements' by next to nothing, and Bi's in Bi₂Se₃ by over half.", "We haven't compared a gradient at W with measurement, so the known error doesn't cover it.", "The remaining notes are on the crystal's structure and ground state.", "The gap in r²SCAN is typically 20 to 30% too narrow, by our tests.", "With spin–orbit coupling a gap in r²SCAN is usually too narrow, so it needn't be nearer the real one than the gap without."], "caution": "Some of these results are doubtful; see the notes after them.", "values": {"sites": {"W": {"Vzz_1e21_V_per_m2": 16.2, "asymmetry": 0.93}, "O1": {"Vzz_1e21_V_per_m2": 3.44, "asymmetry": 0.28, "Vzz_axis": "at 14° to its shortest bond (to W)", "isotope": "17O", "quadrupole_coupling_size_MHz": 2.13, "highest_NQR_line_MHz": 0.629}, "O2": {"Vzz_1e21_V_per_m2": 3.63, "asymmetry": 0.51, "Vzz_axis": "at 14° to its shortest bond (to W)", "isotope": "17O", "quadrupole_coupling_size_MHz": 2.25, "highest_NQR_line_MHz": 0.645}}}, "structure": {"cell": {"a": 7.385, "c": 7.674}, "sites": [["W", "6c", 0.471, 0, 0], ["O", "6c", 0.4969, 0, 0.2303], ["O", "12d", 0.2086, 0.4253, 0.4775]], "relaxed_in": "r²SCAN", "starting_structure": "a calculated one from the Materials Project"}, "ground_state": {"method": "r²SCAN", "program": "dft", "energy_above_hull_meV_per_atom": 11, "magnetic_order": "none"}, "notes_on_the_results": {"notes": ["By Löwdin's projections, O1's p orbital along the axis of Vzz holds 1.56 electrons, and the two across it 1.64 each on average; O2's p orbital along the axis of Vzz holds 1.56 electrons, and the two across it 1.65 each on average. These counts move charge from anions to cations, so they compare only between sites with like neighbours, and to about 0.03 electron. In our tests an imbalance of under 0.2 electron followed the gradient poorly.", "Where the asymmetry is near 1, Vzz's sign and axis say little.", "The remaining notes are on the crystal's structure and ground state.", "The crystal lies 11 meV per atom above another structure of this formula, a measured one (COD 2106293) in space group P-1."]}, "run_times": {"this_property": ["r²SCAN single point with electric field gradients (24 atoms, 5×5×5 k-mesh): 30 s on 4 vCPUs (AMD EPYC).", "r²SCAN single point (24 atoms, 5×5×5 k-mesh): 28 s on 4 vCPUs (AMD EPYC).", "Together these used 3.9 vCPU-minutes."]}}